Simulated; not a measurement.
{"formula": "Zr3RuO", "space_group": "Cmcm", "property": "Mössbauer parameters", "of": {"nucleus": "99Ru"}, "method": {"name": "r²SCAN", "program": "dft", "known_error": "In our tests its isomer shifts missed 11 measured ones by 0.06 mm/s on average, of a range of 1.9."}, "notes": ["The parameters are for atoms at rest. Velocities are for the γ ray of 89.4 keV. The coupling is eQVzz, for the excited level's tabulated quadrupole moment Q of +231 mb (Stone, IAEA, INDC(NDS)-0833, 2021).", "The isomer shift is against Ru metal, from the density at the nucleus by a straight line that is fitted to the measured shifts of 11 sites. Four of those are complex ions, which we calculated in salts of our own choice. We haven't compared this nucleus's calculated couplings with measured ones.", "Where the asymmetry is near 1, the signs and Vzz's axis say little."], "values": {"sites": {"Ru": {"isomer_shift_mm_per_s": 0.16, "quadrupole_coupling_mm_per_s": 0.9, "Vzz_1e21_V_per_m2": 11.6, "asymmetry": 0.82, "Vzz_axis": "along a"}}}, "structure": {"cell": {"a": 3.296, "b": 11.431, "c": 8.915}, "sites": [["Zr", "4c", 0, 0.0573, 0.25], ["Zr", "8f", 0, 0.3645, 0.0596], ["Ru", "4c", 0, 0.7464, 0.25], ["O", "4a", 0, 0, 0]], "relaxed_in": "r²SCAN", "starting_structure": "a calculated one from the Open Quantum Materials Database"}, "ground_state": {"method": "r²SCAN", "program": "dft", "energy_above_hull_meV_per_atom": 50, "magnetic_order": "none"}, "notes_on_the_results": {"notes": ["By Löwdin's projections, Ru's d orbitals hold 7.38 electrons, and dxy + dx²−y² − (dxz + dyz)/2 − dz² is +0.04, with z along the axis of Vzz. These counts move charge from anions to cations, so they compare only between sites with like neighbours, and to about 0.03 electron. A positive imbalance makes Vzz more positive, but uneven p orbitals, which aren't counted, often outweigh it."]}, "run_times": {"this_property": ["r²SCAN single point with electric field gradients, 2 runs (10 atoms): 18 s (2,430 k-points) and 18 s (1,176 k-points) on 16 vCPUs.", "r²SCAN single point (10 atoms, 600 k-points): 30 s on 4 vCPUs (AMD EPYC).", "Together these used 12 vCPU-minutes."]}}